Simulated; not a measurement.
{"formula": "CsRbNiI4", "space_group": "P2_1/m", "property": "Bader charges", "method": {"name": "r²SCAN+U+rVV10 (U = 2.4 eV on Ni), with Bader's analysis of the density", "program": "our DFT code", "known_error": "In our tests on over 100 crystals, our DFT code's and VASP's mean charges of an element differed by 0.01 e in the median, and by about 0.3 e at most, in perchlorates, where our DFT code's match a calculation with all the electrons."}, "notes": ["A Bader charge is not an oxidation state: in a salt it's usually smaller, and in an alloy it also counts how the atoms share the space.", "Our own script averages the atoms' charges, and gives any maximum of the density on a bond between two like atoms of a non-metal or metalloid to those atoms.", "The values leave out spin–orbit coupling.", "The remaining notes are on the crystal's structure and ground state.", "In our tests on five chlorides and bromides, the gap in r²SCAN with a U was up to 1.5 eV too narrow.", "With spin–orbit coupling a gap in r²SCAN+U+rVV10 is usually too narrow, so it needn't be nearer the real one than the gap without.", "r²SCAN+U+rVV10 can choose the wrong magnetic order, or give one to a crystal that really has none."], "caution": "The crystal's structure or ground state is in some doubt; see the notes after the results.", "values": {"mean_charges_e": {"Cs": 0.84, "Rb": 0.83, "Ni": 0.74, "I": -0.6}, "mean_basin_volumes_Å3": {"Cs": 41.5, "Rb": 29.3, "Ni": 15.2, "I": 52.8}}, "structure": {"cell": {"a": 7.264, "b": 7.996, "c": 10.653, "beta": 106.1}, "sites": [["Cs", "2e", 0.2088, 0.25, 0.4159], ["Rb", "2e", 0.6574, 0.25, 0.9593], ["Ni", "2e", 0.0961, 0.25, 0.7954], ["I", "2e", 0.184, 0.25, 0.0494], ["I", "2e", 0.7565, 0.25, 0.6358], ["I", "4f", 0.2734, -0.005, 0.7355]], "relaxed_in": "r²SCAN+U+rVV10 (U = 2.4 eV on Ni)", "starting_structure": "a calculated one from the Alexandria database"}, "ground_state": {"method": "r²SCAN+U+rVV10", "program": "our DFT code", "energy_above_hull_meV_per_atom": 18, "magnetic_order": "antiferromagnetic"}, "notes_on_the_results": {"notes": ["The remaining notes are on the crystal's structure and ground state.", "The ground state's band edges weren't searched for again with spin–orbit coupling, so its gap with that may be too wide."]}, "run_times": {"this_property": ["Our DFT code, r²SCAN+U+rVV10 single point with Bader charges (28 atoms, 36 k-points, spin-polarised): 2.4 min on 16 vCPUs (AMD EPYC)."]}}